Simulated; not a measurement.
{"formula": "CsLiThBr6", "space_group": "P-31c", "property": "effective masses", "method": {"name": "r²SCAN+rVV10 without spin–orbit coupling or phonons, as the bare bands' conductivity masses, averaged over each edge's carriers at 300 K", "program": "The DFT code and BoltzTraP2 26.3.1"}, "notes": ["A carrier's mass is the harmonic mean over directions.", "The distance to the next band is the least at one k-point, among the states within 0.1 eV of the edge.", "A density-of-states mass gives the effective density of states at 300 K, and can lie under the conductivity mass where a band isn't parabolic.", "Values are capped at 50 mₑ. A heavier mass is only rough, and the interpolation's noise can make it far too light.", "In reality an actinide's 5f bands are much changed by spin–orbit coupling and by correlation, which are left out, so the figures for any edge that is made of them are only a rough guide.", "Coordinates of k are in the reciprocal axes of the conventional cell.", "The remaining notes are on the crystal's structure and ground state.", "The gap of a halide in r²SCAN+rVV10 is typically 25 to 35% too narrow, by our tests.", "With spin–orbit coupling a gap in r²SCAN+rVV10 is usually too narrow, so it needn't be nearer the real one than the gap without."], "caution": "Some of these results are doubtful; see the notes after them.", "values": {"electron_mass_mₑ": "over 50", "electron_masses_by_direction_mₑ": {"in the ab plane": "over 50", "along c": "over 50"}, "electron_density_of_states_mass_mₑ": 33, "effective_density_of_conduction_states_at_300_K_per_cm3": 4.8e+21, "conduction_bottom_at": "L", "distance_to_the_next_conduction_band_eV": 0.0, "hole_mass_mₑ": 12, "hole_masses_by_direction_mₑ": {"in the ab plane": 9.8, "along c": 21}, "hole_density_of_states_mass_mₑ": 11, "effective_density_of_valence_states_at_300_K_per_cm3": 9e+20, "valence_top_at": "M", "distance_to_the_next_valence_band_eV": 0.0}, "structure": {"cell": {"a": 7.158, "c": 16.175}, "sites": [["Cs", "2b", 0, 0, 0], ["Li", "2c", "1/3", "2/3", 0.25], ["Th", "2d", "2/3", "1/3", 0.25], ["Br", "12i", 0.0098, 0.3706, 0.1497]], "relaxed_in": "r²SCAN+rVV10", "starting_structure": "a calculated one from the Alexandria database"}, "ground_state": {"method": "r²SCAN+rVV10", "program": "dft", "energy_above_hull_meV_per_atom": 54, "magnetic_order": "none"}, "notes_on_the_results": {"notes": ["The conduction band comes within 0.02 eV of its bottom at M too.", "Electrons, whose edge lies at L: 570 mₑ in the ab plane and 1000 along c, with a harmonic mean of 670. Their band comes within 0.02 eV of that edge at M, where the gap counts as direct. Their density-of-states mass, with all bands and valleys, is 33.1 mₑ. Two bands meet at the edge, to within 5 meV.", "HSE06 puts the conduction bottom near k = (0.67, −0.33, 0.15), so the electrons' masses may differ from these.", "With spin–orbit coupling the conduction bottom is at Γ, so the electrons' masses may differ from these.", "With spin–orbit coupling the valence top is at Γ, so the holes' masses may differ from these.", "A check of the slopes at some points suggests that the interpolation makes the holes about 11% too heavy."], "on_the_method": {"known_error": "We have no test on bands as narrow as its electrons' and holes', whose masses depend strongly on the functional, and whose real carriers often hop as small polarons."}}, "run_times": {"this_property": ["r²SCAN+rVV10 single point with band energies, 4 runs (18 atoms, 32 k-points): from 12 s (bands at 17 k-points) to 55 s (bands at 320 k-points) on 16 vCPUs (Intel Xeon), summing to 2.5 min.", "r²SCAN+rVV10 single point with band energies (18 atoms, 32 k-points, bands at 1 k-point): 14 s on 4 vCPUs (Intel Xeon).", "BoltzTraP2, band interpolation and Boltzmann transport (18 atoms, 28 bands, 60 irreducible k-points): 5 s on 4 vCPUs (AMD EPYC).", "Together these used 42 vCPU-minutes."]}}